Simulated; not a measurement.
{"formula": "Pd2Au3In2", "space_group": "C2/m", "property": "Bader charges", "method": {"name": "r²SCAN, with Bader's analysis of the density", "program": "our DFT code", "known_error": "In our tests on over 100 crystals, our DFT code's and VASP's mean charges of an element differed by 0.01 e in the median, and by about 0.3 e at most, in perchlorates, where our DFT code's match a calculation with all the electrons."}, "notes": ["Sites are numbered by element in the order of the structure's list, and are given only where an element's atoms differ by 0.05 e or more.", "A Bader charge is not an oxidation state: in a salt it's usually smaller, and in an alloy it also counts how the atoms share the space.", "Our own script averages the atoms' charges, and gives any maximum of the density on a bond between two like atoms of a non-metal or metalloid to those atoms.", "Electrons between the atoms, as in an electride, count as an atom's unless the density has a maximum there.", "The values leave out spin–orbit coupling."], "values": {"mean_charges_e": {"Pd": -0.26, "Au": -0.38, "In": 0.83}, "charges_of_unlike_sites_e": {"Au1": -0.49, "Au2": -0.33}, "mean_basin_volumes_Å3": {"Pd": 17.4, "Au": 19.4, "In": 15.3}}, "structure": {"cell": {"a": 9.021, "b": 4.144, "c": 6.71, "beta": 100.28}, "sites": [["Pd", "4i", 0.4161, 0, 0.2596], ["Au", "2a", 0, 0, 0], ["Au", "4i", 0.1355, 0, 0.4339], ["In", "4i", 0.2915, 0, 0.8335]], "relaxed_in": "r²SCAN", "starting_structure": "a calculated one from the Alexandria database"}, "ground_state": {"method": "r²SCAN", "program": "our DFT code", "energy_above_hull_meV_per_atom": 38, "magnetic_order": "none"}, "notes_on_the_results": {"notes": ["The remaining notes are on the crystal's structure and ground state.", "Another structure of this formula, one from Alexandria in space group C2/m too but with its atoms arranged differently, lies 21 meV per atom below the crystal."]}, "run_times": {"this_property": ["Our DFT code, r²SCAN single point with Bader charges (7 atoms, 784 k-points): 17 s on 16 vCPUs (Intel Xeon)."]}}